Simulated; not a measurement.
{"formula": "NbPd2Te3", "space_group": "P2_1/m", "property": "optical response and colour of a metal", "method": {"name": "r²SCAN+rVV10", "program": "dft", "known_error": "In our tests on 21 metals, its reflectance near 633 nm missed the measured one by 4 percentage points in the median, but by 19 to 28 in copper, TiN and AuAl₂, and in an earlier test by 38 in VN."}, "notes": ["The spectrum is that of independent particles, without local fields or spin–orbit coupling. The free electrons' damping isn't calculated, but taken as 0.1 eV. The transitions between bands are smeared by 0.1 eV, and their lifetimes, which would smooth peaks and dips, are left out.", "A reflectance is a flat surface's at normal incidence, and the colour is that of its mirror reflection in daylight. They and ε are means over polarisations. The film is free-standing and has that mean ε, and the sunlight is AM1.5G. The sphere is far smaller than the wavelength, and a value for a range is a mean over photon energy. The dip is the lowest clear local minimum from 390 to 750 nm, and its place is only rough.", "Local fields would change ε most for light polarised perpendicular to its layers.", "The lowest plasmon is taken as the first energy at which ε₁ rises through zero with an ε₂ under 2, or under 5 if that zero is sharp. The strongest peak of energy loss can lie far higher. Over 8 eV ε₁ often grazes zero, so the plasmon can be many eV wide, and another zero could have counted. Its energy hasn't been tested against measurement."], "structure": {"cell": {"a": 7.653, "b": 3.798, "c": 10.478, "beta": 104.25}, "sites": [["Pd", "2e", 0.0598, 0.25, 0.4278], ["Pd", "2e", 0.6052, 0.25, 0.0893], ["Nb", "2e", 0.2117, 0.25, 0.7045], ["Te", "2e", 0.5729, 0.25, 0.8218], ["Te", "2e", 0.6975, 0.25, 0.4779], ["Te", "2e", 0.9626, 0.25, 0.1657]], "relaxed_in": "r²SCAN+rVV10", "starting_structure": "a calculated one from the Open Quantum Materials Database"}, "values": {"unscreened_plasma_energy_of_free_electrons_eV": 2.36, "least_unscreened_plasma_energy_over_polarisations_eV": 1.1, "polarisation_of_plasmon_and_onset": "in the direction in which the crystal conducts best", "lowest_plasmon_eV": 16.74, "interband_onset_eV": null, "reflectance_percent": {"450 nm": 46, "550 nm": 46, "633 nm": 43, "650 nm": 42}, "permittivity_at_633_nm": {"ε1": 11, "ε2": 14}, "dip_in_reflectance": {"wavelength_nm": 720, "reflectance_percent": 41}, "interband_ε2": {"0.5 eV": 25, "0.75 eV": 13, "1 eV": 15, "1.25 eV": 15, "1.5 eV": 13, "2 eV": 15, "3 eV": 14, "5 eV": 6.5}, "colour_CIELAB": {"L*": 73, "a*": 0, "b*": -1, "C*": 1}, "sunlight_absorbed_by_an_opaque_piece_percent": 55, "daylight_through_a_10_nm_film_percent": 28, "width_of_hyperbolic_range_eV": 0.0, "absorption_of_a_small_sphere_in_water_um2_per_um3": {"400 to 700 nm": 12, "700 to 1350 nm": 5.2}, "mean_interband_ε2_from_800_to_2500_nm": 15}, "ground_state": {"method": "r²SCAN+rVV10", "program": "dft", "energy_above_hull_meV_per_atom": 13, "magnetic_order": "none"}, "notes_on_the_results": {"notes": ["The free electrons' plasma energy is 2.36 eV (3.4 along b, 2.0 at 45° from a and 1.1 at 31° from c). The plasmon is given for light polarised in the direction in which the crystal conducts best. That polarisation's ε₁ first rises through zero at 0.84 eV, but with an ε₂ of 19 that is too damped to count as a plasmon. The lowest zero that is sharp, or has little loss, is the plasmon at 16.74 eV.", "Up to 8 eV, the mean ε₂ of the transitions between bands has a local peak of 17 at 2.2 eV. For light polarised in the direction in which the crystal conducts best, the ε₂ of the transitions between bands is already over 1 at 0.3 eV, the lowest energy that is looked at, so no onset is given. A clear window, in which it stays under 1 just above the plasmon, is looked for only where the plasmon lies under 5 eV.", "At 633 nm, by axis, ε is 4.6 + 17i along b, 12 + 7.7i at 36° from a and 15 + 17i at 50° from c. Depending on the polarisation, the reflectance runs from 36 to 47%, a contrast of 11 points.", "The absorption of a small sphere of it in water has no strong, clear peak between 0.5 and 5 eV, but rises to 58 μm² per μm³ by 5 eV. The sphere's plasmon needs ε₁ near −3.5 and a small ε₂.", "From 5.48 eV to 8 eV, the highest that is looked at, ε₁ is negative for one polarisation and positive for another, and that is the widest of several such stretches. But to count as hyperbolic it has to be larger in size than ε₂ in both, and no such range is 0.05 eV wide. Within that stretch it comes nearest at 7.48 eV, where ε is −1.1 + 5.1i at 34° from a and 0.80 + 4.4i at 48° from c."]}, "run_times": {"this_property": ["r²SCAN+rVV10 single point with independent-particle optics (12 atoms, 192 k-points, 210 bands, k·p interpolation between the k-points): 84 s on 16 vCPUs (AMD EPYC)."]}}